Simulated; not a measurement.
{"material": "amorphous P₁₅Te₅₀S₃₅", "nominal_atomic_percent": {"P": 15.0, "S": 35.0, "Te": 50.0}, "how_its_cells_were_made": "A learned potential (a NEP) cooled 6 melts of about 100 atoms (starting temperature 1200 K) at 0.7 K/ps, under 0.3 GPa, and another, PET-MAD, annealed them. VASP, in r²SCAN+rVV10 without spin, then relaxed each glass's atoms and volume at 0 K. The melts were cooled under a load, which was chosen to bring six trial glasses near their measured densities. So fast a quench leaves more disorder than a real glass has, and the composition may really crystallise or unmix.", "cell": "Number 6 of 6. One cell's values scatter about the glass's.", "atoms_in_the_cell": {"P": 16, "S": 36, "Te": 52}, "structure": {"method": "A learned potential's quench, last relaxed in r²SCAN+rVV10 by our DFT code.", "cubic_cell_side_angstrom": 14.876, "positions_angstrom": {"P": [[12.83, 2.24, 11.74], [13.66, 11.84, 6.52], [0.43, 13.34, 6.14], [7.91, 9.43, 4.22], [8.9, 13.08, 9.56], [7.2, 6.46, 3.3], [10.38, 10.94, 11.98], [9.89, 6.29, 0.88], [8.19, 7.59, 1.6], [8.05, 11.01, 6.96], [4.3, 12.28, 2.85], [14.26, 0.37, 14.16], [7.42, 10.11, 10.14], [5.72, 12.46, 0.33], [14.48, 11.39, 3.41], [0.32, 2.41, 14.13]], "S": [[9.0, 12.9, 7.46], [8.9, 0.07, 10.1], [13.91, 14.41, 0.99], [6.6, 14.36, 0.34], [8.61, 9.62, 11.79], [10.58, 11.94, 10.12], [7.09, 12.21, 10.16], [2.14, 12.93, 7.02], [14.42, 0.27, 6.6], [3.3, 10.8, 3.63], [0.62, 13.17, 4.01], [8.17, 7.41, 4.92], [5.71, 9.22, 10.25], [9.41, 10.4, 5.46], [14.34, 3.77, 0.37], [12.0, 9.84, 11.95], [0.05, 2.71, 12.01], [3.68, 12.65, 0.76], [11.68, 3.8, 12.27], [12.67, 1.51, 9.93], [9.06, 4.61, 0.18], [13.63, 11.19, 8.38], [8.65, 9.64, 8.47], [0.8, 14.33, 12.92], [9.17, 9.28, 2.45], [6.17, 11.51, 13.57], [14.51, 10.35, 5.25], [6.19, 11.1, 6.52], [6.89, 7.94, 0.17], [10.57, 7.67, 14.36], [2.24, 1.89, 14.38], [12.01, 12.64, 5.79], [12.42, 0.74, 13.21], [4.47, 13.98, 3.81], [11.06, 5.96, 2.46], [6.25, 11.58, 2.15]], "Te": [[4.07, 2.39, 2.02], [6.68, 2.55, 2.82], [11.63, 2.16, 1.94], [0.65, 6.9, 7.13], [0.93, 2.8, 7.88], [5.67, 4.0, 0.42], [1.22, 12.41, 9.88], [12.27, 10.79, 0.38], [6.55, 5.57, 7.39], [13.68, 7.41, 1.8], [10.18, 3.96, 9.78], [5.15, 1.74, 12.44], [10.36, 12.55, 14.07], [4.78, 3.75, 8.49], [8.67, 3.87, 7.27], [1.77, 8.34, 11.34], [12.03, 11.87, 3.01], [14.13, 5.54, 10.59], [1.24, 8.81, 1.79], [9.0, 1.61, 13.81], [1.02, 1.67, 3.43], [3.49, 4.08, 12.69], [10.01, 6.68, 10.15], [0.44, 10.7, 14.27], [3.59, 12.88, 11.23], [12.94, 7.01, 14.0], [2.85, 6.91, 0.51], [7.5, 14.72, 4.6], [4.16, 0.56, 10.13], [4.26, 1.91, 6.45], [1.13, 6.36, 13.29], [13.66, 7.92, 9.19], [4.93, 6.04, 11.34], [5.13, 7.93, 2.86], [13.54, 7.31, 5.1], [9.99, 3.25, 4.01], [3.73, 7.7, 5.2], [11.38, 7.18, 7.76], [14.32, 12.44, 12.18], [1.76, 5.07, 9.43], [7.28, 5.48, 12.77], [13.3, 4.54, 4.8], [1.23, 4.37, 3.08], [6.18, 0.07, 7.05], [7.65, 3.09, 11.34], [7.64, 14.2, 12.98], [9.98, 0.89, 5.43], [13.32, 1.1, 4.32], [9.88, 0.11, 1.33], [2.96, 10.1, 13.04], [13.25, 3.65, 7.48], [2.68, 5.15, 5.48]]}}, "density": {"method": "The volume that VASP's r²SCAN+rVV10 gave after the learned potential's quench.", "known_error": "It was about 4% under the measured density in 32 chalcogenide glasses and films.", "g_per_cm3": 4.18}, "thermal_conductivity": {"method": "Calculated by the harmonic theory of Allen and Feldman, in r²SCAN+rVV10 without spin, by our plane-wave PAW DFT code. That relaxed the cell's atoms again at its volume, to 0.003 eV/Å, and found its force constants by perturbation theory, at 300 eV and Γ. They were interpolated to 4×4×4 wavevectors. The long-ranged forces of the Born charges are left out in this cell, where the filled and empty levels at that k-point, which may be a defect's, lie within 0.5 eV, and the levels there are smeared by 0.05 eV. A mode's diffusivity sums its couplings to the others by the heat flux, and we gave that sum's delta function a Gaussian's standard deviation of 0.4 meV, which is four spacings of the lower half of the modes. The modes have Bose–Einstein statistics, and the structure is frozen at every temperature. Anharmonicity, the long free paths of sound waves, any electrons' heat and a film's interfaces are left out.", "known_error": "It usually reads low, and it failed its check on changes. For about 35 chalcogenide glasses and films at room temperature, it gave a median of about 0.75 of the measured value, and 0.6 to 1.15 for eight in ten. Most bulk selenides read about 0.7, as did Ge₂Sb₂Te₅, the best-measured film, while one laboratory's films and two Te-rich glasses mostly read high. It followed the changes among bulk Ge–Ga–Se glasses, but among like tellurides it did worse than assuming none. Other temperatures are unchecked, and many such glasses soften or crystallise below 600 K.", "at_300_k_w_per_m_k": 0.123, "along_x_y_and_z_at_300_k_w_per_m_k": [0.126, 0.107, 0.138], "by_temperature_w_per_m_k": {"100 K": 0.115, "150 K": 0.12, "200 K": 0.122, "250 K": 0.123, "300 K": 0.123, "400 K": 0.124, "500 K": 0.124, "600 K": 0.124}}, "run_times": ["r²SCAN+rVV10 relaxation, perturbation theory and Allen–Feldman sums in our DFT code (104 atoms): 1,013 s on 16 vCPUs (AMD EPYC)."]}